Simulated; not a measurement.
{"series": "Selective deposition: a molecule's loss from a layer of butanal on bare Pt(111), by each co-reactant", "what_changes": "the co-reactant", "about": "These values are gathered from the members' own records, and the series may have further members that aren't given here. A pair of members is compared in the methods that have both. The methods disagree on it if two put it in opposite orders, each by more than any stated margin, and it's otherwise too close to tell if one is within that margin. Signs are counted likewise. A percentage is null where the mean size is within the margin. Agreement between methods doesn't show that they're right.", "quantities": [{"quantity": "the energy of the fastest reaction's top, from the reactants, in eV", "methods_and_checks": ["Each member is the first loss from one small, full layer, of a molecule from its better-held half (or of the nearest pairs, for a disulfide). A molecule's going back as it came is left out of the losses by heat. Which sorts were searched depends on what lies near those molecules, such as a proton of the face's, so a difference between members may be their packings' doing. A lower path, or another reaction altogether, may exist. Plane-wave PAW DFT on slabs in the DFT code. Learned potentials proposed the structures, r²SCAN+rVV10 converged them, and any other method is a single point on those. Energies have no zero-point terms. The fastest of the searched reactions is taken for each member, by transition-state theory at 250 °C and 10 Pa, so its sort can change along the series. No rate can exceed the gas's collisions with a site. A star marks what is bound to the surface, and an amorphous face is one small patch, whose sites may not be typical. A product can fall back until its by-product leaves, or until a further step uses it up, which is assumed to take a second. An H atom that splits off an arriving molecule on a metal is assumed not to return. This method's transition states missed our check against measurements: r²SCAN+rVV10 put 18 of 19, mostly of small molecules on silicon and metals, lower against the gas than experiments do, and was off by 0.38 eV on average (76% of their mean size, or 3.7 decades in a rate at 250 °C), and rev-vdW-DF2 by 0.30 eV (59%). A second check judged r²SCAN+rVV10's mean errors by pass marks that we fixed beforehand. Its measurements are mostly of small molecules, and its desorptions mostly of weakly bound ones, near 200 K. The 55 free-energy barriers to desorption from metals were 22% off, mostly too high, which passes, but is no better than guessing one value for all (rev-vdW-DF2 was 30% off, mostly too low, and misses). Without Au and Ag r²SCAN+rVV10's error is 32%, which would miss. The 31 on bare oxides and graphite were 18% off, which passes (rev-vdW-DF2 was 29% off, and misses). The 20 prefactors of desorption were 1.5 decades off, mostly too high, which only just passes, but is no better than guessing one value for all. The 16 free-energy barriers to a first reaction on metals were 26% off, mostly too low, which misses (rev-vdW-DF2 was 26% off, mostly too low, and misses). The 14 free-energy barriers to a layer's decomposition on metals were 51% off, mostly too high, which misses, and is no better than guessing one value for all (rev-vdW-DF2 was 50% off, and misses). The worst was four times too high, in a perfect layer that left its fragments no free site, and 3 more layers gave no value. The 10 chances that a precursor reacts at a collision were 4.2 decades off, too high in 8, which misses, and is no better than guessing one value for all (rev-vdW-DF2 was 4.0 decades off, too high in 8, and misses). About half of those references are our estimates from the dose that saturates a face, whereas the calculation is for its best site. The 12 chances that H₂ or CH₄ reacts at a collision with a metal were 1.6 decades off, too high in 12, which passes (rev-vdW-DF2 was 1.0 decades off, too high in 10, and passes). The 43 full layers' densities were 27% off, which misses. On metals the outcome was right for 42 of 43 molecules that react on heating, and 18 of 27 that leave whole, which misses. Another 5 of its slowest cases hadn't ended. No rate was checked for a precursor of Mo, Ru or Hf, on a native oxide, or for any precursor on a layer. These are calculated steps on ideal slabs, and no forecast of whether or where a film grows, even where the methods agree. A rule that we built on such steps called 22 of 50 published cases of selective deposition rightly (44%), where always saying “no selectivity” gets 25."], "members": [{"member": "H₂ [hydrogen]", "note": "C₄H₇O* + H₂ → butanal + H*. Its saddle is DFT's version of a proposed path's top, and wasn't joined to the reactants and the product, so a higher one may lie on the way. Its cell is the wider one. The layer is crowded, in that its weakest molecule gains 0.7 eV less than a lone one in r²SCAN+rVV10. Any one molecule's loss can relieve that, so a fast loss may only thin the layer.", "r²SCAN+rVV10": 0.54, "rev-vdW-DF2": 0.63, "optB88-vdW": 0.69}]}, {"quantity": "the fastest reaction's effective free-energy barrier G at 250 °C and 10 Pa, in eV, such that its rate for a site is (kT/h) exp(−G/kT)", "methods_and_checks": ["Each member is the first loss from one small, full layer, of a molecule from its better-held half (or of the nearest pairs, for a disulfide). A molecule's going back as it came is left out of the losses by heat. Which sorts were searched depends on what lies near those molecules, such as a proton of the face's, so a difference between members may be their packings' doing. A lower path, or another reaction altogether, may exist. Plane-wave PAW DFT on slabs in the DFT code. Learned potentials proposed the structures, r²SCAN+rVV10 converged them, and any other method is a single point on those. Energies have no zero-point terms. The fastest of the searched reactions is taken for each member, by transition-state theory at 250 °C and 10 Pa, so its sort can change along the series. No rate can exceed the gas's collisions with a site. A star marks what is bound to the surface, and an amorphous face is one small patch, whose sites may not be typical. A product can fall back until its by-product leaves, or until a further step uses it up, which is assumed to take a second. An H atom that splits off an arriving molecule on a metal is assumed not to return. This method's transition states missed our check against measurements: r²SCAN+rVV10 put 18 of 19, mostly of small molecules on silicon and metals, lower against the gas than experiments do, and was off by 0.38 eV on average (76% of their mean size, or 3.7 decades in a rate at 250 °C), and rev-vdW-DF2 by 0.30 eV (59%). A second check judged r²SCAN+rVV10's mean errors by pass marks that we fixed beforehand. Its measurements are mostly of small molecules, and its desorptions mostly of weakly bound ones, near 200 K. The 55 free-energy barriers to desorption from metals were 22% off, mostly too high, which passes, but is no better than guessing one value for all (rev-vdW-DF2 was 30% off, mostly too low, and misses). Without Au and Ag r²SCAN+rVV10's error is 32%, which would miss. The 31 on bare oxides and graphite were 18% off, which passes (rev-vdW-DF2 was 29% off, and misses). The 20 prefactors of desorption were 1.5 decades off, mostly too high, which only just passes, but is no better than guessing one value for all. The 16 free-energy barriers to a first reaction on metals were 26% off, mostly too low, which misses (rev-vdW-DF2 was 26% off, mostly too low, and misses). The 14 free-energy barriers to a layer's decomposition on metals were 51% off, mostly too high, which misses, and is no better than guessing one value for all (rev-vdW-DF2 was 50% off, and misses). The worst was four times too high, in a perfect layer that left its fragments no free site, and 3 more layers gave no value. The 10 chances that a precursor reacts at a collision were 4.2 decades off, too high in 8, which misses, and is no better than guessing one value for all (rev-vdW-DF2 was 4.0 decades off, too high in 8, and misses). About half of those references are our estimates from the dose that saturates a face, whereas the calculation is for its best site. The 12 chances that H₂ or CH₄ reacts at a collision with a metal were 1.6 decades off, too high in 12, which passes (rev-vdW-DF2 was 1.0 decades off, too high in 10, and passes). The 43 full layers' densities were 27% off, which misses. On metals the outcome was right for 42 of 43 molecules that react on heating, and 18 of 27 that leave whole, which misses. Another 5 of its slowest cases hadn't ended. No rate was checked for a precursor of Mo, Ru or Hf, on a native oxide, or for any precursor on a layer. These are calculated steps on ideal slabs, and no forecast of whether or where a film grows, even where the methods agree. A rule that we built on such steps called 22 of 50 published cases of selective deposition rightly (44%), where always saying “no selectivity” gets 25."], "members": [{"member": "H₂ [hydrogen]", "note": "C₄H₇O* + H₂ → butanal + H*. Its saddle is DFT's version of a proposed path's top, and wasn't joined to the reactants and the product, so a higher one may lie on the way. In r²SCAN+rVV10 that rate is 10^-3.1 s⁻¹. Its cell is the wider one. The layer is crowded, in that its weakest molecule gains 0.7 eV less than a lone one in r²SCAN+rVV10. Any one molecule's loss can relieve that, so a fast loss may only thin the layer.", "r²SCAN+rVV10": 1.68, "rev-vdW-DF2": 1.77, "optB88-vdW": 1.82}]}]}